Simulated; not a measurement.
{"property": "core-level binding energies and their shifts (XPS)", "surface": "fluorinated wurtzite ZnO(10-10), with 11.9 F per nm²", "species": "pyridine (pyridine), adsorbed whole. Its N is bonded to 1 Zn of the surface. Within the slab 1 Zn–O bond opened.", "structure_from": "r²SCAN+rVV10 in our DFT code relaxed it, after a search with a learned potential. It's the lowest structure found in which the adsorbate stays whole, and its reactions, which may lead lower, weren't searched for. In that functional it lies at -1.53 eV from the clean slab and the free adsorbate.", "series": ["Core levels after adsorption of pyridine on fluorinated crystalline oxides, changing the oxide", "Core levels after adsorption of pyridine on wurtzite ZnO(10-10), changing how the surface is ended"], "slab": "The slab was cut from the bulk crystal, with 4 bilayers, of which the lowest 2 are held. Some of the top layer's O were each exchanged for two F, at places that were sought with the learned potential PET-MAD and ranked in r²SCAN+rVV10. That layer is an oxyfluoride, with about a quarter of the F below the surface. Its back has the same ending, which is held too. Here its cell has 32 F, 64 Zn, 48 O, 5 C, N and 5 H in all, on 1.34 nm², which makes 0.75 of the added species per nm². The clean face is metastable, as a rearranged form of a slab of 144 atoms lies about 1.6 eV lower in r²SCAN+rVV10.", "definition": "A binding energy is the energy that takes one electron out of that atom's core shell, with the other electrons relaxed and the nuclei held, as in the main line of an X-ray photoelectron spectrum (XPS). It counts from the clean face's vacuum level, with the substrate's own lines held where they are on the clean face, as spectra are aligned in practice. A measured spectrum counts from the sample's Fermi level, and so lies several eV lower, so it's the distances between the lines here, the substrate's included, that compare with one. A shift is this line less the other, so that a positive one is a higher binding energy. Its initial-state part is the change in the depth of the shell's Kohn–Sham level without a hole, and its final-state part is the rest, which is negative where the hole is better screened. Satellites, multiplets and vibrations are left out.", "method": "Plane-wave PAW DFT in VASP 6.6.1, in r²SCAN, HSE06 and PBEsol, all on that one structure, with a cutoff of 450 eV, real-space projectors, Gaussian smearing of 0.05 eV, the Γ point, and the Coulomb kernel cut off across the vacuum. The PAW files are F, Zn, O, C, N_GW and H. Each energy is the difference of two self-consistent total energies, with and without the hole (ΔSCF). The hole is spherical and has no spin, and the rest of the core is frozen. The runs have no spin. The electron leaves the slab. Our own classical correction turns the thin slab, with a hole in every cell, into a thick solid with one hole. It treats the hole as a charge in a layered dielectric (after Komsa and Pasquarello, Phys. Rev. Lett. 110, 095505, 2013), whose permittivity is the slab's own answer to a field in r²SCAN. With a hole the bands' fillings are held, with few or no empty bands, so VASP's warnings of too few bands and of their order are expected. The energy is minimised until a step gains under 3 meV, or for at most 16 steps (twice, if those still gain over 30), in PBEsol from the ground state's orbitals, and then in each other functional from the last one's. That aims at the state which grows out of the ground state, though where the hole pulls an empty level down, electrons can drift into it. Charges are Bader's, from critic2, and count the hole's own. They're only a rough guide to a shift, since a hole makes its atom's basin swell, and the border between two atoms of one element moves easily. So a species' gain of Bader electrons overstates what the hole draws from the slab, most of all where its atom is bonded to the surface. A bond here is a distance within about 0.4 Å of the sum of two covalent radii.", "scale": "The calculation gives only differences, so each functional is made to match one measured line of each element, which no shift depends on: N 1s at 405.52 eV in NH3 gas (as given by Jana and Herbert, 2023); C 1s at 290.84 eV in CH4 gas (as given by Wang and Chong, 2025); Zn 2p3/2 at 1021.8 eV from the Fermi level in zinc (as given by the X-Ray Data Booklet), with HSE06 made to match r²SCAN on ZnMe2 gas instead; O 1s at 539.9 eV in H2O gas (as given by Ozaki et al., 2016). ", "known_errors": "Our lab check was on OH, water and small molecules on oxides, half of them on TiO₂. r²SCAN missed 14 measured shifts between two lines of one element in one sample by 0.30 eV on average, or 11% of their mean size (HSE06 by 0.31 eV and PBEsol by 0.29 eV), and by 1.1 at most, and had the right sign in 14 of the 14 of 0.2 eV or more. It missed 4 distances between lines of unlike elements by 0.34 eV on average, or 0.16% (HSE06 by 0.26 eV and PBEsol by 0.53 eV), and by 0.5 at most. That met our own marks. It had no case like this one, with such a species on this sort of substrate, so these values' errors may be larger. The scale of Zn is set in a metallic crystal, and carries over to other materials less well. On such scales r²SCAN's binding energies of gases were off from measurements by -0.1 to +0.1 eV for Sn, -1.2 to -0.3 eV for Ti, -1.1 to -0.3 eV for Cr, +0.3 to +0.4 eV for Fe and +0.2 to +0.9 eV for Co (at most 0.3%), and no other element was tested. A distance between such a line and another element's has that error too, and shifts between like compounds should be surer. On the molecules by which we chose the PAW files, r²SCAN's shifts differed on average from those of all-electron PySCF, whose whole core relaxes, by 0.04 eV for N (1%; 8 molecules; 0.02 eV in the final-state part alone), 0.05 eV for C (1%; 10 molecules; 0.03 eV in the final-state part alone), 0.14 eV for Zn (6%; 3 molecules; 0.29 eV in the final-state part alone) and 0.03 eV for O (2%; 8 molecules; 0.05 eV in the final-state part alone). In tests on a few insulators and semiconductors, a line moved by 0.03 eV on average and 0.16 at most with the holes twice as far apart, at the same coverage (21 holes, in PBEsol); by 0.03 eV on average and 0.10 at most with a thicker slab (9 holes, in PBEsol); by 0.01 eV on average and 0.08 at most with a finer k-mesh (15 holes, in PBEsol); by 0.03 eV on average and 0.13 at most with a cutoff of 600 eV and exact projectors (9 holes, in r²SCAN). Between our thin slabs of one compound, the distance of the substrate's own lines from each other varies by up to about 0.4 eV (0.7 in SrTiO₃). No shift of a surface species from a free molecule was checked against measurements, and such a one also has the error of the face's vacuum level. The lines are for this coverage, and include the field of the species in the other cells. In three PBEsol tests outside metals, a quarter of the coverage moved a line by 0.14 to 0.37 eV, or 14 to 27% of the species' change to the vacuum level. A line also depends on its structure: bonds 0.02 Å shorter moved one molecule's Hf 4f by 0.22 eV.", "substrate": {"about": "Its own lines are of a hole on one atom near the clean slab's middle, which is only 6 Å under its outermost atoms, moved by their initial-state shifts to the mean of that element's atoms there.", "binding_energy_eV": {"Zn 2p3/2": {"r²SCAN": 1027.9, "HSE06": 1028.14, "PBEsol": 1027.7}, "O 1s": {"r²SCAN": 537.17, "HSE06": 537.24, "PBEsol": 537.19}}, "standard_deviation_of_those_atoms'_levels_in_r²SCAN_eV": {"Zn": 0.08, "O": 0.09}, "electronic_permittivity_in_the_slab's_middle_in_r²SCAN": 4.3, "change_of_the_vacuum_level_from_the_clean_face's_in_r²SCAN_eV": -1.42}, "lines": [{"line": "N 1s", "atom": "N1", "which_is": "N in pyridine, bonded to 2 C, and to Zn of the surface", "atoms_like_it_with_itself": 1, "bond_lengths_ang": {"C": [1.34, 1.34], "surface Zn": [2.01]}, "height_over_the_clean_face's_outermost_heavy_atom_ang": 1.3, "binding_energy_eV": {"r²SCAN": 406.52, "HSE06": 406.67, "PBEsol": 406.5}, "shifts": [{"from": "free pyridine's N bonded to 2 C", "eV": {"r²SCAN": 1.94, "HSE06": 2.05, "PBEsol": 1.82}, "initial-state_part_in_r²SCAN_eV": 3.17, "final-state_part_in_r²SCAN_eV": -1.23}], "in_r²SCAN": {"bader_charge_without_and_with_the_hole_e": [-1.33, -1.21], "species'_gain_of_bader_electrons_with_the_hole": 0.17, "correction_for_the_hole's_images_already_included_eV": 3.05}}, {"line": "C 1s", "atom": "C2", "which_is": "C in pyridine, bonded to H, N and C", "atoms_like_it_with_itself": 2, "bond_lengths_ang": {"H": [1.08], "N": [1.34], "C": [1.38]}, "height_over_the_clean_face's_outermost_heavy_atom_ang": 1.5, "binding_energy_eV": {"r²SCAN": 292.48, "HSE06": 292.67, "PBEsol": 292.37}, "shifts": [{"from": "free pyridine's C bonded to H, N and C", "eV": {"r²SCAN": 1.14, "HSE06": 1.27, "PBEsol": 0.97}, "initial-state_part_in_r²SCAN_eV": 2.23, "final-state_part_in_r²SCAN_eV": -1.09}], "in_r²SCAN": {"bader_charge_without_and_with_the_hole_e": [0.42, -0.72], "species'_gain_of_bader_electrons_with_the_hole": 0.14, "correction_for_the_hole's_images_already_included_eV": 3.05}}, {"line": "C 1s", "atom": "C3", "which_is": "C in pyridine, bonded to H and 2 C", "atoms_like_it_with_itself": 3, "bond_lengths_ang": {"H": [1.08], "C": [1.38, 1.39]}, "height_over_the_clean_face's_outermost_heavy_atom_ang": 2.4, "binding_energy_eV": {"r²SCAN": 291.76, "HSE06": 291.9, "PBEsol": 291.71}, "shifts": [{"from": "free pyridine's C bonded to H and 2 C (the one at 290.70 eV in r²SCAN, 1.39 and 1.39 Å from its heavy neighbours)", "eV": {"r²SCAN": 1.05, "HSE06": 1.16, "PBEsol": 0.9}, "initial-state_part_in_r²SCAN_eV": 1.97, "final-state_part_in_r²SCAN_eV": -0.92}], "in_r²SCAN": {"bader_charge_without_and_with_the_hole_e": [0.04, -1.23], "species'_gain_of_bader_electrons_with_the_hole": 0.11, "range_of_the_like_atoms'_initial-state_shifts_from_this_one_eV": [-0.03, 0.28], "correction_for_the_hole's_images_already_included_eV": 3.11}}, {"line": "Zn 2p3/2", "atom": "Zn4", "which_is": "surface Zn bonded to O and 2 F, and to N of the species", "atoms_like_it_with_itself": 1, "bond_lengths_ang": {"O": [1.89], "F": [1.93, 1.97], "species N": [2.01]}, "height_over_the_clean_face's_outermost_heavy_atom_ang": -0.2, "binding_energy_eV": {"r²SCAN": 1028.32, "HSE06": 1028.56, "PBEsol": 1028.14}, "shifts": [{"from": "the substrate's own line", "eV": {"r²SCAN": 0.42, "HSE06": 0.42, "PBEsol": 0.44}, "initial-state_part_in_r²SCAN_eV": -0.26, "final-state_part_in_r²SCAN_eV": 0.68}], "in_r²SCAN": {"bader_charge_without_and_with_the_hole_e": [1.38, 1.98], "correction_for_the_hole's_images_already_included_eV": 2.79}}, {"line": "O 1s", "atom": "O5", "which_is": "surface O bonded to 3 Zn", "atoms_like_it_with_itself": 1, "bond_lengths_ang": {"Zn": [1.87, 1.87, 1.91]}, "height_over_the_clean_face's_outermost_heavy_atom_ang": -2.7, "binding_energy_eV": {"r²SCAN": 536.55, "HSE06": 536.56, "PBEsol": 536.59}, "shifts": [{"from": "the substrate's own line", "eV": {"r²SCAN": -0.63, "HSE06": -0.68, "PBEsol": -0.6}, "initial-state_part_in_r²SCAN_eV": -0.87, "final-state_part_in_r²SCAN_eV": 0.24}], "in_r²SCAN": {"bader_charge_without_and_with_the_hole_e": [-1.24, -0.77], "correction_for_the_hole's_images_already_included_eV": 2.48}}], "agreement_of_the_functionals": {"shifts_whose_sign_they_agree_on": 5, "shifts_whose_sign_they_disagree_on": 0, "their_mean_span": "0.18 eV, or 17% of the shifts' mean size"}, "clean_face's_top_atoms'_binding_energies_in_r²SCAN_eV": ["Zn bonded to 2 O and 2 F, 1.2 Å deep: 1028.17", "O bonded to 3 Zn, 1.8 Å deep: 536.53", "Zn bonded to 3 F and O, 1.4 Å deep: 1028.73", "Zn bonded to 3 O and F, 2.6 Å deep: 1027.94", "O bonded to 4 Zn, 2.6 Å deep: 536.99"], "structure": {"about": "In Å, with z along the outward normal. The atoms with lines are numbered, and the rest of the species and the slab's nearest atoms follow.", "cell_ang": [[12.903, 0.0, 0.0], [0.0, 10.392, 0.0], [0.0, 0.0, 26.0]], "atoms": ["N1 0.00 0.00 0.00", "C2 -1.32 0.10 0.24", "C3 0.34 2.09 1.11", "Zn4 0.66 -1.21 -1.46", "O5 3.00 -2.92 -3.99", "C -1.02 2.19 1.34", "C -1.87 1.18 0.91", "C 0.81 0.98 0.43", "H -1.43 3.06 1.85", "H -2.94 1.23 1.05", "H -1.93 -0.72 -0.12", "H 1.87 0.88 0.19", "H 1.03 2.86 1.41", "Zn 2.38 -4.68 -3.87", "Zn 3.87 -2.19 -2.50", "O 0.81 -0.08 -2.97", "Zn 2.53 -2.20 -5.69", "F 2.43 -1.92 -1.21", "F -0.94 -2.34 -1.61", "F 2.64 2.84 -1.28", "F -3.99 -2.21 -1.31", "F -3.78 2.90 -1.27", "O 4.08 -2.80 -6.80", "F 4.14 -5.60 -3.18", "Zn -2.55 -2.30 -2.63", "F 6.03 -2.97 -4.20", "F 4.08 -0.20 -3.11", "O 2.46 -5.41 -5.76", "F -2.37 -0.28 -3.17", "F -0.67 2.68 -1.83", "Zn -0.66 0.25 -4.03", "O 2.46 -0.22 -5.76", "Zn 2.33 0.44 -3.93", "O 0.92 -2.79 -6.73", "Zn 4.02 -4.76 -6.71", "Zn 5.71 -2.18 -5.99", "O 0.91 -5.50 -3.07"]}, "run_times": ["the ground state of a slab in VASP, in PBEsol and then r²SCAN and then HSE06, with its answer to a field (155 atoms): 3,475 s on 16 vCPUs (AMD EPYC).", "a core hole of a slab in VASP, in PBEsol and then r²SCAN and then HSE06, 5 runs (155 atoms): 2,690 to 4,179 s each on 16 vCPUs (AMD EPYC, Intel Xeon)."]}